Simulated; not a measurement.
{"formula": "Ti2TaNb2B6", "space_group": "Cmmm", "property": "Bader charges", "method": {"name": "r²SCAN, with Bader's analysis of the density", "program": "our DFT code", "known_error": "In our tests on over 100 crystals, our DFT code's and VASP's mean charges of an element differed by 0.01 e in the median, and by about 0.3 e at most, in perchlorates, where our DFT code's match a calculation with all the electrons."}, "notes": ["Sites are numbered by element in the order of the structure's list, and are given only where an element's atoms differ by 0.05 e or more.", "A Bader charge is not an oxidation state: in a salt it's usually smaller, and in an alloy it also counts how the atoms share the space.", "Our own script averages the atoms' charges, and gives any maximum of the density on a bond between two like atoms of a non-metal or metalloid to those atoms.", "Electrons between the atoms, as in an electride, count as an atom's unless the density has a maximum there.", "The values leave out spin–orbit coupling."], "structure": {"cell": {"a": 3.097, "b": 22.581, "c": 3.279}, "sites": [["Ti", "4i", 0, 0.3866, 0], ["Ta", "2a", 0, 0, 0], ["Nb", "4j", 0, 0.1931, 0.5], ["B", "4i", 0, 0.2721, 0], ["B", "4j", 0, 0.0817, 0.5], ["B", "4j", 0, 0.4598, 0.5]], "relaxed_in": "r²SCAN", "starting_structure": "a calculated one from the Open Quantum Materials Database"}, "values": {"mean_charges_e": {"Ti": 1.36, "Ta": 1.55, "Nb": 0.96, "B": -1.03}, "charges_of_unlike_sites_e": {"B1": -1.11, "B2": -1.08, "B3": -0.91}, "mean_basin_volumes_Å3": {"Ti": 9.3, "Ta": 11.5, "Nb": 13.7, "B": 9.6}}, "ground_state": {"method": "r²SCAN", "program": "our DFT code", "energy_above_hull_meV_per_atom": 26, "magnetic_order": "none"}, "run_times": {"this_property": ["Our DFT code, r²SCAN single point with Bader charges (11 atoms, 960 k-points): 14 s on 16 vCPUs (AMD EPYC)."]}}